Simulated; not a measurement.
{"formula": "KSbOSe", "space_group": "Cc", "property": "Bader charges", "method": {"name": "r²SCAN+rVV10, with Bader's analysis of the density", "program": "our DFT code", "known_error": "In our tests on over 100 crystals, our DFT code's and VASP's mean charges of an element differed by 0.01 e in the median, and by about 0.3 e at most, in perchlorates, where our DFT code's match a calculation with all the electrons."}, "notes": ["A Bader charge is not an oxidation state: in a salt it's usually smaller, and in an alloy it also counts how the atoms share the space.", "Our own script averages the atoms' charges, and gives any maximum of the density on a bond between two like atoms of a non-metal or metalloid to those atoms.", "The values leave out spin–orbit coupling.", "The remaining notes are on the crystal's structure and ground state.", "The gap in r²SCAN+rVV10 is typically 20 to 30% too narrow, by our tests.", "With spin–orbit coupling a gap in r²SCAN+rVV10 is usually too narrow, so it needn't be nearer the real one than the gap without."], "structure": {"cell": {"a": 7.282, "b": 10.711, "c": 5.823, "beta": 114.36}, "sites": [["K", "4a", 0, 0.126, 0], ["Sb", "4a", 0.0434, 0.43, 0.7357], ["O", "4a", 0.2236, 0.4958, 0.0899], ["Se", "4a", 0.307, 0.1206, 0.6463]], "relaxed_in": "r²SCAN+rVV10", "starting_structure": "a calculated one from the Open Quantum Materials Database"}, "values": {"mean_charges_e": {"K": 0.83, "Sb": 1.45, "O": -1.29, "Se": -0.99}, "mean_basin_volumes_Å3": {"K": 21.4, "Sb": 25.3, "O": 17.1, "Se": 39.7}}, "ground_state": {"method": "r²SCAN+rVV10", "program": "our DFT code", "energy_above_hull_meV_per_atom": 41, "magnetic_order": "none"}, "run_times": {"this_property": ["Our DFT code, r²SCAN+rVV10 single point with Bader charges (8 atoms, 200 k-points): 61 s on 4 vCPUs (Intel Xeon)."]}}